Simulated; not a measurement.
{"formula": "La3Cu2Zn2Si4", "space_group": "Immm", "property": "Bader charges", "method": {"name": "r²SCAN, with Bader's analysis of the density", "program": "our DFT code", "known_error": "In our tests on over 100 crystals, our DFT code's and VASP's mean charges of an element differed by 0.01 e in the median, and by about 0.3 e at most, in perchlorates, where our DFT code's match a calculation with all the electrons."}, "notes": ["A Bader charge is not an oxidation state: in a salt it's usually smaller, and in an alloy it also counts how the atoms share the space.", "Our own script averages the atoms' charges, and gives any maximum of the density on a bond between two like atoms of a non-metal or metalloid to those atoms.", "Electrons between the atoms, as in an electride, count as an atom's unless the density has a maximum there."], "values": {"mean_charges_e": {"La": 1.49, "Cu": -0.6, "Zn": 0.01, "Si": -0.83}, "mean_basin_volumes_Å3": {"La": 22.1, "Cu": 18.1, "Zn": 15.4, "Si": 21.7}}, "structure": {"cell": {"a": 4.2, "b": 4.277, "c": 24.493}, "sites": [["La", "2a", 0, 0, 0], ["La", "4j", 0.5, 0, 0.146], ["Cu", "4j", 0.5, 0, 0.4055], ["Zn", "4i", 0, 0, 0.2501], ["Si", "4i", 0, 0, 0.4505], ["Si", "4j", 0.5, 0, 0.3092]], "relaxed_in": "r²SCAN", "starting_structure": "a calculated one from the Open Quantum Materials Database"}, "ground_state": {"method": "r²SCAN", "program": "our DFT code", "energy_above_hull_meV_per_atom": 25, "magnetic_order": "none"}, "run_times": {"this_property": ["Our DFT code, r²SCAN single point with Bader charges (11 atoms, 400 k-points): 42 s on 4 vCPUs (AMD EPYC)."]}}